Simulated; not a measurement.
{"formula": "LiPdInF6", "space_group": "P4_2nm", "property": "altermagnetism and spin splitting", "method": {"name": "r²SCAN", "program": "dft", "known_error": "Its classing of a given order agreed with a second analysis for all 137 antiferromagnets in our tests, so it is as sure as the calculated order and structure."}, "notes": ["These values belong to the calculated collinear order, which may well not be the real one, and another order would have others.", "In the calculated order, spins are opposed in half of the Pd–Pd pairs at 4.87 Å and in half at 5.96 Å. The real crystal's pattern can be another.", "The remaining notes are on the crystal's structure and ground state.", "r²SCAN can choose the wrong magnetic order, or give one to a crystal that really has none."], "caution": "The crystal's structure or ground state is in some doubt; see the notes after the results.", "structure": {"cell": {"a": 4.871, "c": 9.729}, "sites": [["Li", "2a", 0, 0, 0], ["Pd", "2a", 0, 0, 0.3317], ["In", "2a", 0, 0, 0.6656], ["F", "4c", 0.1874, 0.1874, 0.8337], ["F", "4c", 0.1977, 0.1977, 0.1574], ["F", "4c", 0.2024, 0.2024, 0.5057]], "relaxed_in": "r²SCAN", "starting_structure": "a calculated one from the Alexandria database"}, "values": {"is_altermagnet": false, "largest_spin_moment_within_a_sphere_μB": 1.43, "best_other_order_less_best_altermagnet_meV_per_magnetic_atom": -5.2}, "ground_state": {"method": "r²SCAN", "program": "dft", "energy_above_hull_meV_per_atom": 22, "magnetic_order": "antiferromagnetic"}, "notes_on_the_results": {"notes": ["It isn't an altermagnet, since a translation takes one spin's atoms to the other's, which makes the two spins' bands the same at every k-point. Of the orders that were searched, the best altermagnet lies 5.2 meV per Pd higher. That compares the best order of each sort on the structure and k-points of the search's rougher runs, and so leaves out what each gains by relaxing.", "The remaining notes are on the crystal's structure and ground state.", "Without a U, the gap in r²SCAN of a compound with moments on an open d shell can be several times too narrow."]}}